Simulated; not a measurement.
{"formula": "GaCrTeO6", "space_group": "P4_2nm", "property": "lattice thermal conductivity", "of": {"temperature_K": 600}, "method": {"name": "the phonons' Boltzmann equation with three-phonon, four-phonon and isotope scattering but none by spins, and wave-like tunnelling between branches, on forces from r²SCAN+U", "program": "The DFT code, phono3py 4.13 and FourPhonon 1.3, with our own scripts for the force constants", "known_error": "In our test of r²SCAN near 300 K on 44 crystals that are bonded in three dimensions, it lay typically 13% above single crystals' measured values and 50% above polycrystals', and one in ten was off by a factor of 2. None of those was a metal or a magnet, or held hydrogen."}, "notes": ["The conductivity is a mean over directions, for the perfect lattice as it is at 0 K, whether or not that survives to this temperature.", "The force constants were fitted to the forces in 40 randomly displaced supercells, with Born charges found by perturbation theory with PBEsol+U, on the crystal as relaxed in that, with a U of 2.8 eV on Cr.", "The strongest bonds set the cubic forces' share, which says little of a loosely held atom.", "The carriers' medians are weighted by the heat that each mode carries, and that of the free path needn't be the product of the other two. These medians follow whichever modes still carry the heat, so more scattering can raise them.", "Branches are counted from the lowest at each wavevector.", "The phonons' mesh has 405 wavevectors, and a listed mode's share of the heat is that of all its equivalent wavevectors together. The modes nearest Γ also stand for the longer waves that the mesh misses, so their shares, and those of the lowest frequencies, depend on the mesh.", "Tunnelling between branches is in the conductivity, and is left out of the shares of the heat and of the medians.", "The crystal is taken as perfectly ordered, and any mixing of its elements on one kind of site, as in a solid solution, would usually lower the conductivity, and greatly if their masses differ widely.", "The heat capacity and the diffusivity too are the vibrations' alone.", "Wavevectors q are in the reciprocal axes of the conventional cell.", "The values leave out spin–orbit coupling.", "The remaining notes are on the crystal's structure and ground state.", "In our tests on oxides, the gap in r²SCAN with a U missed measured ones by 0.5 eV on average, and was about as often too wide as too narrow.", "r²SCAN+U can choose the wrong magnetic order, or give one to a crystal that really has none."], "structure": {"cell": {"a": 4.556, "c": 9.022}, "sites": [["Ga", "2a", 0, 0, 0], ["Cr", "2a", 0, 0, 0.331], ["Te", "2a", 0, 0, 0.6658], ["O", "4c", 0.1925, 0.1925, 0.829], ["O", "4c", 0.1932, 0.1932, 0.5026], ["O", "4c", 0.1992, 0.1992, 0.1644]], "relaxed_in": "r²SCAN+U (U = 1 eV on Cr)", "starting_structure": "a calculated one from the Alexandria database"}, "values": {"conductivity_W_per_m_K": 12, "conductivity_by_axis_W_per_m_K": {"a": 11, "b": 11, "c": 13}, "isotopically_pure_conductivity_W_per_m_K": 12, "conductivity_in_100_nm_grains_W_per_m_K": 7.7, "frequency_below_which_heat_is_carried_in_100_nm_grains_cm-1": {"50%": 119, "90%": 257}, "percent_of_heat_by_the_lowest_three_branches_in_100_nm_grains": 63, "lattice_thermal_diffusivity_mm2_per_s": 3.3, "isochoric_heat_capacity_MJ_per_m3_K": 3.6, "heat_carriers": {"median_free_path_nm": 38, "median_speed_km_per_s": 4.2, "median_lifetime_ps": 7.8, "percent_of_heat_capacity_that_carries_half_the_heat": 0.81}, "frequency_below_which_heat_is_carried_cm-1": {"50%": 93, "90%": 201}, "percent_of_heat_by_frequency_cm-1": {"0 to 50": 18, "50 to 100": 36, "100 to 150": 28, "150 to 200": 8, "200 to 250": 3, "250 to 300": 3, "over 300": 4}, "percent_of_heat_by_branch": {"1": 34, "2": 19, "3": 22, "4": 5, "5": 7, "6": 2, "7 to 54": 13}, "modes_that_carry_the_most_heat": [{"branch": 3, "at": "q = (1/9, 0, 1/5)", "equivalent_wavevectors": 8, "frequency_cm-1": 86, "speed_km_per_s": 7.8, "lifetime_ps": 13, "percent_of_heat": 4.9}, {"branch": 3, "at": "q = (0, 0, 1/5)", "equivalent_wavevectors": 2, "frequency_cm-1": 64, "speed_km_per_s": 8.6, "lifetime_ps": 36, "percent_of_heat": 4.4}, {"branch": 1, "at": "q = (1/9, 0, 0)", "equivalent_wavevectors": 4, "frequency_cm-1": 36, "speed_km_per_s": 4.4, "lifetime_ps": 59, "percent_of_heat": 4.2}, {"branch": 3, "at": "q = (1/9, 0, 0)", "equivalent_wavevectors": 4, "frequency_cm-1": 55, "speed_km_per_s": 6.7, "lifetime_ps": 23, "percent_of_heat": 3.9}, {"branch": 1, "at": "q = (1/9, 0, 1/5)", "equivalent_wavevectors": 8, "frequency_cm-1": 46, "speed_km_per_s": 4.2, "lifetime_ps": 30, "percent_of_heat": 3.1}, {"branch": 1, "at": "q = (1/9, 1/9, 1/5)", "equivalent_wavevectors": 8, "frequency_cm-1": 47, "speed_km_per_s": 3.7, "lifetime_ps": 34, "percent_of_heat": 2.6}, {"branch": 1, "at": "q = (0, 0, 1/5)", "equivalent_wavevectors": 2, "frequency_cm-1": 33, "speed_km_per_s": 4.4, "lifetime_ps": 69, "percent_of_heat": 2.2}, {"branch": 2, "at": "q = (0, 0, 1/5)", "equivalent_wavevectors": 2, "frequency_cm-1": 33, "speed_km_per_s": 4.4, "lifetime_ps": 69, "percent_of_heat": 2.2}], "heat_capacity_weighted_anharmonic_linewidth_percent_of_frequency": 1.9, "cubic_forces_at_classical_thermal_displacements_percent_of_harmonic": 17, "four_phonon_percent_of_heat_carrying_phonons_scattering": 6, "tunnelling_percent_of_conductivity": 5}, "ground_state": {"method": "r²SCAN+U", "program": "dft", "energy_above_hull_meV_per_atom": 0, "magnetic_order": "antiferromagnetic"}, "notes_on_the_results": {"notes": ["The forces are those of the antiferromagnetic state that was calculated, at 0 K. Its spins then have less symmetry than the crystal, so the fit averages the force constants over their domains, and misses the harmonic forces by 0.9%. Heat that the spins carry is left out, and so is their scattering of phonons. That scattering would lower the lattice's part, above all where the spins are disordered. In our test at 300 K, MnF₂, MnO and MnTe, and NiO and Fe₂O₃ with a U, came out at 0.7 to 1.4 times their measured conductivities, but Cr₂O₃ at 3.4 times.", "The conductivity would be 6% higher without four-phonon scattering, and 1% higher in the relaxation-time approximation.", "Our own correction for the longest sound waves, which phono3py's mesh samples poorly, gives 14% of the conductivity.", "The grains' walls are taken to scatter every phonon. The conductivity in grains includes 0.55 W/(m K) of tunnelling, which was calculated again with the walls' scattering added to the modes' widths.", "Tunnelling isn't calculated again for the mean values without four-phonon scattering and with one isotope of each element, but is held at 0.55 W/(m K).", "By the fitted force constants, the lowest optical mode at Γ is 128 cm⁻¹, moving the atoms mostly perpendicular to c, with 53% of its kinetic energy on Te, 34% on Ga and 11% on O; and the lowest mode of the waves that double the cell, at Z, is 76 cm⁻¹, moving the atoms mostly perpendicular to c, with 41% of its kinetic energy on Te, 23% on O, 23% on Ga and 13% on Cr. A mode can be low because its atoms are heavy, so these shares needn't show which atom is held most loosely.", "A separate calculation of its harmonic spectrum, by frozen waves, found no imaginary mode at its own wavevectors."]}, "run_times": {"this_property": ["Drawing of randomly displaced supercells: 3 s on 4 vCPUs (AMD EPYC).", "r²SCAN+U single point, 44 runs (spin-polarised): from 18 s (108 atoms, 4 k-points) to 2.5 min (180 atoms, 2×2×2 k-mesh) on 16 vCPUs (AMD EPYC), summing to 39 min.", "PBEsol+U single point (36 atoms, 24 k-points, spin-polarised): 30 s on 4 vCPUs (AMD EPYC).", "PBEsol+U single point (36 atoms, 96 k-points, spin-polarised): 26 s on 16 vCPUs (AMD EPYC).", "PBEsol+U relaxation (36 atoms, 24 k-points, spin-polarised, 6 steps): 24 s on 16 vCPUs (AMD EPYC).", "PBEsol+U single point with band energies, 2 runs (36 atoms, 96 k-points, spin-polarised): 40 s (bands at 20 k-points) and 64 s (bands at 67 k-points) on 16 vCPUs (AMD EPYC).", "PBEsol+U DFPT permittivity and Born charges with their ground state (36 atoms, 54 k-points, further k-points of its own for the field's response, spin-polarised): 2.2 min on 16 vCPUs (AMD EPYC).", "phono3py and FourPhonon, phonon Boltzmann transport with three-phonon scattering and randomly sampled four-phonon processes, after a fit of force constants to given forces (18 atoms, 405 three-phonon q-points): 2.8 min on 16 vCPUs (AMD EPYC).", "Together these used 12 vCPU-hours."]}}